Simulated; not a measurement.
{"formula": "Ca3V2O8", "space_group": "C2/m", "property": "Raman spectrum", "method": {"name": "harmonic modes at Γ, from force constants, Born charges and Raman tensors by perturbation theory in r²SCAN, with Placzek's formula for a powder's areas at 532 nm and 300 K, off resonance", "program": "The DFT code, with our own scripts for the modes, their symmetries and their areas", "known_error": "In our tests on 40 insulators, half of 110 measured Raman lines were met within 1.4%, and nine in ten within 7%; none of those crystals had an imaginary mode at Γ."}, "notes": ["Strongest means of largest area. Widths aren't calculated, and a narrow line may stand taller.", "A mode whose frequency is imaginary or zero has no Raman strength.", "A negative frequency is an imaginary one.", "Wavevectors q are in the reciprocal axes of the conventional cell.", "The remaining notes are on the crystal's structure and ground state.", "In our tests on thirteen oxides of pentavalent V, the gap in r²SCAN was from 13% narrower than the measured one to 30% wider, and more often wider."], "caution": "Some of these results are doubtful; see the notes after them.", "structure": {"cell": {"a": 9.819, "b": 5.498, "c": 6.838, "beta": 114.37}, "sites": [["Ca", "2a", 0, 0, 0], ["Ca", "4i", 0.1763, 0, 0.5851], ["V", "4i", 0.3943, 0, 0.2079], ["O", "4i", 0.2577, 0, 0.3055], ["O", "4i", 0.3177, 0, 0.9387], ["O", "8j", -0.0013, 0.2407, 0.2947]], "relaxed_in": "r²SCAN", "starting_structure": "a calculated one from the Materials Project"}, "values": {"lines_allowed_by_symmetry": 18, "strongest_line_cm-1": null, "strongest_line_percent_of_area": null, "strongest_line_efficiency_1e-9_per_cm_per_sr": null, "total_efficiency_1e-9_per_cm_per_sr": null, "lines": [{"frequency_cm-1": -54, "symmetry": "Bg", "area_percent_of_strongest": null, "kinetic_energy_and_motion": "O 85%; turns VO₄ groups"}, {"frequency_cm-1": 131, "symmetry": "Bg", "area_percent_of_strongest": null, "kinetic_energy_and_motion": "O 68%, Ca 26%"}, {"frequency_cm-1": 134, "symmetry": "Ag", "area_percent_of_strongest": null, "kinetic_energy_and_motion": "O 46%, V 43%; shifts VO₄ groups"}, {"frequency_cm-1": 141, "symmetry": "Bg", "area_percent_of_strongest": null, "kinetic_energy_and_motion": "O 73%, V 27%; shifts VO₄ groups"}, {"frequency_cm-1": 158, "symmetry": "Ag", "area_percent_of_strongest": null, "kinetic_energy_and_motion": "O 75%, V 17%; turns VO₄ groups"}, {"frequency_cm-1": 176, "symmetry": "Bg", "area_percent_of_strongest": null, "kinetic_energy_and_motion": "Ca 53%, O 35%"}, {"frequency_cm-1": 191, "symmetry": "Ag", "area_percent_of_strongest": null, "kinetic_energy_and_motion": "O 42%, Ca 40%, V 18%"}, {"frequency_cm-1": 219, "symmetry": "Ag", "area_percent_of_strongest": null, "kinetic_energy_and_motion": "Ca 81%"}, {"frequency_cm-1": 293, "symmetry": "Ag", "area_percent_of_strongest": null, "kinetic_energy_and_motion": "Ca 54%, O 23%, V 23%"}, {"frequency_cm-1": 326, "symmetry": "Ag", "area_percent_of_strongest": null, "kinetic_energy_and_motion": "O 94%; bends VO₄ groups"}, {"frequency_cm-1": 333, "symmetry": "Bg", "area_percent_of_strongest": null, "kinetic_energy_and_motion": "O 96%; bends VO₄ groups"}, {"frequency_cm-1": 404, "symmetry": "Ag", "area_percent_of_strongest": null, "kinetic_energy_and_motion": "O 82%, V 18%; bends VO₄ groups"}, {"frequency_cm-1": 407, "symmetry": "Bg", "area_percent_of_strongest": null, "kinetic_energy_and_motion": "O 79%, V 19%; bends VO₄ groups"}, {"frequency_cm-1": 456, "symmetry": "Ag", "area_percent_of_strongest": null, "kinetic_energy_and_motion": "O 90%; bends VO₄ groups"}, {"frequency_cm-1": 786, "symmetry": "Ag", "area_percent_of_strongest": null, "kinetic_energy_and_motion": "O 67%, V 33%; stretches V–O antisymmetrically"}, {"frequency_cm-1": 788, "symmetry": "Bg", "area_percent_of_strongest": null, "kinetic_energy_and_motion": "O 64%, V 36%; stretches V–O antisymmetrically"}, {"frequency_cm-1": 877, "symmetry": "Ag", "area_percent_of_strongest": null, "kinetic_energy_and_motion": "O 78%, V 22%; stretches V–O"}, {"frequency_cm-1": 907, "symmetry": "Ag", "area_percent_of_strongest": null, "kinetic_energy_and_motion": "O 88%; stretches V–O"}], "optical_modes_by_where_symmetry_allows_them": {"Raman": "11Ag + 7Bg", "infrared": "7Au + 11Bu"}, "mean_electronic_permittivity": 3.69}, "ground_state": {"method": "r²SCAN", "program": "dft", "energy_above_hull_meV_per_atom": 0, "magnetic_order": "none"}, "notes_on_the_results": {"notes": ["By the unsettled areas, the line of largest area above 50 cm⁻¹, at 907 cm⁻¹ and of symmetry Ag, has an efficiency of 192 × 10⁻⁹ per cm and steradian, and 24% of the area of all the lines above 50 cm⁻¹. Together, they have 793 in the same unit.", "No strongest line or area counts as a value, since the structure is unstable as calculated.", "An imaginary frequency means that in r²SCAN the crystal would distort along that vibration. Moving the atoms along the vibration at 54i cm⁻¹ would lower the space group to P-1.", "The polar mode at 48 cm⁻¹ is so soft that a small error in the forces would move it far.", "Its harmonic spectrum, by frozen waves, has a mode of 80i cm⁻¹ at q = (0, 0, 1/2), so the crystal may distort at 0 K, and all of this is for the undistorted structure."]}, "run_times": {"this_property": ["r²SCAN DFPT Γ-point phonons, permittivity and Born charges with their ground state (13 atoms, 60 k-points): 5.9 min on 16 vCPUs (Intel Xeon).", "r²SCAN DFPT Raman tensors and χ⁽²⁾ with their ground state (13 atoms, 3×3×3 k-mesh, 4×4×4 k-mesh for the field's response in a reduced basis): 4.8 min on 16 vCPUs (AMD EPYC).", "Together these used 2.8 vCPU-hours."]}}